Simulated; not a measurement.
{"formula": "NaNbS2", "space_group": "P6_3/mmc", "property": "large polarons", "method": {"name": "r²SCAN, by Fröhlich's model and Feynman's solution of it, from the band masses, the Born charges and the vibrations at Γ", "program": "dft", "known_error": "In our tests on six simple semiconductors and halides, the electrons' coupling lay within 20% of the value that follows from measurements in five (listed by Devreese, arXiv:cond-mat/0004497) and was half of it in CuCl (whose measured phonon we took from memory), and holes, edges of d or f bands and compounds of Pb, Bi or Po weren't tested."}, "notes": ["Masses are in electron masses, at the polar phonons' energy from each band edge, and α is the Fröhlich coupling. The model leaves out short-range forces, which can trap a carrier whatever its α.", "Here k is in the reciprocal vectors of the cell that is given."], "caution": "Some of these results are doubtful; see the notes after them.", "structure": {"cell": {"a": 3.416, "c": 14.148}, "sites": [["Na", "2a", 0, 0, 0], ["Nb", "2b", 0, 0, 0.25], ["S", "4f", "1/3", "2/3", 0.1402]], "relaxed_in": "r²SCAN", "starting_structure": "a measured one from the Crystallography Open Database"}, "values": {"electron_frohlich_coupling": 0.248, "electron_polaron_binding_meV": 6.9, "electron_polaron_mass_m_e": 0.64, "hole_frohlich_coupling": 0.257, "hole_polaron_binding_meV": 7.2, "hole_polaron_mass_m_e": 0.67, "mean_longitudinal_polar_phonon_meV": 28}, "ground_state": {"method": "r²SCAN", "program": "dft", "energy_above_hull_meV_per_atom": 0, "magnetic_order": "none"}, "notes_on_the_results": {"notes": ["ε∞ is 10.60 and ε₀ is 12.1, and 1/ε∞ − 1/ε₀, as a mean over directions, is 0.0150. The longitudinal polar modes that screen most lie between 19 and 43 meV.", "Electrons, at a point near k = (0.16, 0.15, 0): the conductivity mass is 0.61, and α uses ⟨√m⟩² = 0.62. Summed over the polar modes, α is 0.25, and with a mean phonon of 28 meV the length √(ħ/2mω) is 14.9 Å. The polaron is bound by 6.9 meV, and its mass is 0.64. With the band's anisotropy, the coupling is taken to add to the polaron's mass as α = 0.28 would in a round band.", "Holes, at Γ: the conductivity mass is 0.64, and α uses ⟨√m⟩² = 0.64. Summed over the polar modes, α is 0.26, and with a mean phonon of 28 meV the length √(ħ/2mω) is 14.5 Å. The polaron is bound by 7.2 meV, and its mass is 0.67.", "With so narrow a calculated gap, ε∞ and a light band's mass can be far off, and the polarons' values with them.", "The remaining notes are on the crystal's structure and ground state.", "At its size, the gap in r²SCAN is typically 20 to 40% too narrow, by our tests, and can be under half the real one."]}, "run_times": {"this_property": ["r²SCAN DFPT Γ-point phonons, permittivity and Born charges with their ground state (8 atoms, 128 k-points, further k-points of its own for the field's response): 19 s on 16 vCPUs (AMD EPYC).", "r²SCAN single point with band energies (8 atoms, 243 k-points, bands at 197 k-points): 7 s on 16 vCPUs (AMD EPYC).", "r²SCAN single point with band energies (8 atoms, 243 k-points, bands at 42 k-points): 9 s on 4 vCPUs (AMD EPYC).", "Together these used 7.5 vCPU-minutes."]}}